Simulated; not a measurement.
{"formula": "MnSn2", "space_group": "I4/mcm", "property": "relaxed structure and ground state", "method": {"name": "BEEF-vdW", "program": "VASP 6.6.1", "in_general": "The crystal is relaxed with density functional theory in VASP, a plane-wave PAW code, using BEEF-vdW, a nonlocal van der Waals functional that was trained on molecules, solids and surfaces, with spin. DFT starts from a learned potential's guess (PET-MAD or PET-OMat) where that lies near the starting structure, and from the starting structure too where the guess goes far. A few collinear magnetic orders are tried wherever a moment survives, and the relaxation keeps the starting symmetry unless such an order lowers it. All this is at 0 K, for perfectly ordered crystals, without zero-point energy, spin–orbit coupling or a Hubbard U. VASP gives the energies, forces and stresses, and our own optimiser moves the atoms and the cell, with the stress corrected for the finite cutoff."}, "caution": "Some of these results are doubtful; see the notes after them.", "structure": {"cell": {"a": 6.76, "c": 5.551}, "sites": [["Mn", "4a", 0, 0, 0.25], ["Sn", "8h", 0.1657, 0.6657, 0]], "relaxed_in": "BEEF-vdW", "starting_structure": "a measured one from the Crystallography Open Database", "before_relaxation": {"space_group": "I4/mcm", "cell": {"a": 6.644, "c": 5.421}, "sites": [["Mn", "4a", 0, 0, 0.25], ["Sn", "8h", 0.1614, 0.6614, 0]]}}, "values": {"volume_Å3_per_atom": 21.14, "density_g_per_cm3": 7.66, "formation_energy_eV_per_atom": 0.017, "band_gap_eV": 0.0, "magnetic_order": "antiferromagnetic", "net_spin_moment_μB_per_formula_unit": 0.0, "largest_atomic_spin_moment_μB": 3.13}, "measured": ["Measured at 157 K: a = 6.644 Å and c = 5.421 Å (Dong and DiSalvo, Acta Crystallographica E, 2005; COD 2207460). The relaxed volume is 6.0% larger. In the measured cell, the relaxed fractional coordinates put every atom within 0.04 Å of its measured place."], "notes_on_the_results": {"notes": ["Relaxed MnSn₂: space group I4/mcm, 6 atoms in the primitive cell, 21.14 Å³ per atom, 7.66 g/cm³", "Neighbours: Mn has 2 Mn at 2.78 Å and 8 Sn at 2.88 Å. Sn has 4 Mn at 2.88 Å and 11 Sn (1 at 3.17, 2 at 3.21 and 8 at 3.57 Å).", "Formation energy: 0.017 eV per atom, from α-Mn (space group I-43m, taken as ferrimagnetic, unlike the real metal) and grey Sn (space group Fd-3m).", "Magnetism: antiferromagnetic, with no net moment. Spins are opposed in half of the Mn–Mn pairs at 2.78 Å. The moments within atomic spheres, whose radii are about 0.4 of each atom's shortest bond and so grow with it, are Mn ±3.13 μB.", "This is the lowest state found from ten collinear starts. On the structure relaxed from parallel spins, rougher runs with fewer k-points give the states these energies in meV per Mn, by the share of Mn–Mn pairs that are opposed: this order (half at 2.74 Å and all at 4.75 Å), −19.5; none at 2.74 Å and half at 4.75 Å, −15.8; parallel, 0; half at 2.74 Å and half at 4.75 Å, +29; all at 2.74 Å and all at 4.75 Å, +66. With each relaxed and with the full k-points, this state lies 33 meV per Mn below parallel spins. The list leaves out further states, from +56 up.", "This order shifts atoms by up to 0.04 Å, which is averaged out in the structure above.", "Band gap (BEEF-vdW): none, so it is a metal. The density of states at the Fermi level, averaged over about 0.1 eV, is 0.53 per eV per atom."]}, "run_times": {"this_calculation": ["VASP, BEEF-vdW single point, 13 runs: from 29 s (6 atoms, 45 k-points, spin-polarised, light settings) to 11 min (12 atoms, 256 k-points, spin-polarised) on 16 vCPUs, summing to 36 min.", "VASP, BEEF-vdW single point, 4 runs (24 atoms, spin-polarised): from 4.9 min (64 k-points, light settings) to 19 min (128 k-points) on 32 vCPUs, summing to 43 min.", "The learned potential PET-OMat, finite-difference Hessian to precondition DFT's relaxation, 4 runs: from 8 s (12 atoms) to 12 s (6 atoms) on 4 vCPUs (AMD EPYC), summing to 40 s.", "VASP, BEEF-vdW relaxation, 3 runs (spin-polarised): from 3.5 min (6 atoms, 192 k-points, 4 steps) to 30 min (12 atoms, 256 k-points, 3 steps) on 16 vCPUs, summing to 44 min.", "VASP, BEEF-vdW relaxation (24 atoms, 75 k-points, spin-polarised, 4 steps): 35 min on 32 vCPUs (AMD EPYC).", "VASP, BEEF-vdW single point with band energies (24 atoms, 128 k-points, bands at 45 k-points, spin-polarised): 56 min on 32 vCPUs (AMD EPYC).", "Together these used 93 vCPU-hours."]}}